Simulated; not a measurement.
{"formula": "BaAu3Sn", "space_group": "I4mm", "property": "electric field gradients and quadrupole couplings", "method": {"name": "r²SCAN", "program": "dft", "known_error": "These runs use's own PAW data, which differ from the ground state's."}, "notes": ["The gradients are for atoms at rest. Vzz is the tensor's principal value of largest size. A coupling is the size of eQVzz/h, for the isotope's tabulated quadrupole moment Q (Stone, IAEA, INDC(NDS)-0833, 2021). A site's number counts its element's sites in the structure's order.", "Spin–orbit coupling is left out, which can move the gradients at and beside Au and Sn. In our tests it moved some heavy elements' by next to nothing, and Bi's in Bi₂Se₃ by over half."], "caution": "Some of these results are doubtful; see the notes after them.", "values": {"sites": {"Ba": {"Vzz_1e21_V_per_m2": -5.9, "asymmetry": 0.0, "isotope": "137Ba", "quadrupole_coupling_size_MHz": 33.7, "highest_NQR_line_MHz": 16.8}, "Au1": {"Vzz_1e21_V_per_m2": -11.1, "asymmetry": 0.0, "Vzz_axis": "along c (towards a neighbouring Sn)", "isotope": "197Au", "quadrupole_coupling_size_MHz": 147, "highest_NQR_line_MHz": 73.7}, "Au2": {"Vzz_1e21_V_per_m2": 19.7, "asymmetry": 0.28, "Vzz_axis": "along c", "isotope": "197Au", "quadrupole_coupling_size_MHz": 261, "highest_NQR_line_MHz": 132}, "Sn": {"Vzz_1e21_V_per_m2": -1.33, "asymmetry": 0.0}}}, "structure": {"cell": {"a": 5.021, "c": 10.157}, "sites": [["Ba", "2a", 0, 0, 0], ["Au", "2a", 0, 0, 0.3735], ["Au", "4b", 0, 0.5, 0.2446], ["Sn", "2a", 0, 0, 0.638]], "relaxed_in": "r²SCAN", "starting_structure": "a guess, made by putting other elements into another crystal's structure, and relaxing or resizing it with learned potentials"}, "ground_state": {"method": "r²SCAN", "program": "dft", "energy_above_hull_meV_per_atom": 15, "magnetic_order": "none"}, "notes_on_the_results": {"notes": ["By Löwdin's projections in the DFT code, Au1's d orbitals hold 9.73 electrons, and dxy + dx²−y² − (dxz + dyz)/2 − dz² is +0.03, with z along the axis of Vzz; Au2's d orbitals hold 9.71 electrons, and dxy + dx²−y² − (dxz + dyz)/2 − dz² is −0.02, with z along the axis of Vzz. These counts move charge from anions to cations, so they compare only between sites with like neighbours, and to about 0.03 electron. A positive imbalance makes Vzz more positive, but uneven p orbitals, which aren't counted, often outweigh it.", "The gradient at Au1 and Au2 is less sure than the known error says. Those of linear gold(I) were 11 to 38% too small, and those of square-planar gold(III) up to 1.9 mm/s off, most of all where the measured one is near zero.", "At Ba and Sn, a coarser mesh of k-points may change the gradient by up to a quarter, or by 0.04 × 10²¹ V/m² where it is small."]}, "run_times": {"this_property": ["r²SCAN single point with electric field gradients (5 atoms, 3,200 k-points): 48 s on 4 vCPUs (Intel Xeon).", "r²SCAN single point with electric field gradients on a coarser k-mesh as a check (5 atoms, 1,600 k-points): 53 s on 4 vCPUs (Intel Xeon).", "r²SCAN single point (5 atoms, 800 k-points): 23 s on 4 vCPUs (AMD EPYC).", "Together these used 8.3 vCPU-minutes."]}}